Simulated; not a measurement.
{"formula": "Mg2OS", "space_group": "Pmmn", "property": "lattice thermal conductivity", "of": {"temperature_K": 600}, "method": {"name": "the phonons' Boltzmann equation with three-phonon, four-phonon and isotope scattering, and wave-like tunnelling between branches, on forces from r²SCAN", "program": "The DFT code, phono3py 4.13 and FourPhonon 1.3, with our own scripts for the force constants", "known_error": "In our test of r²SCAN near 300 K on 7 crystals with such strongly damped phonons, it was typically a factor of 1.4 from the measured value, and mostly too low."}, "notes": ["The crystal is taken as perfectly ordered, and any mixing of its elements on one kind of site, as in a solid solution, would usually lower the conductivity, and greatly if their masses differ widely.", "The conductivity is a mean over directions, for the perfect lattice as it is at 0 K, whether or not that survives to this temperature.", "The force constants were fitted to the forces in 140 randomly displaced supercells, with Born charges found by perturbation theory with r²SCAN.", "The strongest bonds set the cubic forces' share, which says little of a loosely held atom.", "The carriers' medians are weighted by the heat that each mode carries, and that of the free path needn't be the product of the other two. These medians follow whichever modes still carry the heat, so more scattering can raise them.", "The carriers' speed along a direction is only its part that way, and the figures that name no direction are of the mean.", "Branches are counted from the lowest at each wavevector.", "The phonons' mesh has 1,365 wavevectors, and a listed mode's share of the heat is that of all its equivalent wavevectors together. The modes nearest Γ also stand for the longer waves that the mesh misses, so their shares, and those of the lowest frequencies, depend on the mesh. The four-phonon rates are sampled at random, so the lifetime and share of a mode that is scattered mostly that way can be far off.", "Tunnelling between branches is in the conductivity, and is left out of the shares of the heat and of the medians.", "The grains' walls are taken to scatter every phonon. The values by axis within one grain have the bulk crystal's tunnelling.", "An element's sites are numbered in the order in which the structure lists them.", "Wavevectors q are in the reciprocal axes of the conventional cell.", "The remaining notes are on the crystal's structure and ground state.", "The gap in r²SCAN is typically 20 to 30% too narrow, by our tests."], "caution": "Some of these results are doubtful; see the notes after them.", "structure": {"origin_choice": 2, "cell": {"a": 3.526, "b": 3.994, "c": 7.872}, "sites": [["Mg", "2a", 0.25, 0.25, 0.1596], ["Mg", "2b", 0.25, 0.75, 0.4419], ["O", "2a", 0.25, 0.25, 0.4185], ["S", "2a", 0.25, 0.25, 0.8363]], "relaxed_in": "r²SCAN", "starting_structure": "a calculated one from the Alexandria database"}, "values": {"conductivity_W_per_m_K": 4.4, "conductivity_by_axis_W_per_m_K": {"a": 3.8, "b": 6.2, "c": 3.1}, "isotopically_pure_conductivity_W_per_m_K": 4.4, "conductivity_in_100_nm_grains_W_per_m_K": 3.8, "conductivity_by_axis_within_one_100_nm_grain_W_per_m_K": {"a": 3.4, "b": 5.5, "c": 2.4}, "frequency_below_which_heat_is_carried_in_100_nm_grains_cm-1": {"50%": 167, "90%": 446}, "percent_of_heat_by_the_lowest_three_branches_in_100_nm_grains": 44, "lattice_thermal_diffusivity_mm2_per_s": 1.5, "isochoric_heat_capacity_MJ_per_m3_K": 2.83, "heat_carriers": {"median_free_path_nm": 3.9, "median_speed_km_per_s": 3.8, "median_lifetime_ps": 1.1, "percent_of_heat_capacity_that_carries_half_the_heat": 3.3}, "heat_carriers_along_the_best_direction": {"median_speed_km_per_s": 3.6, "median_lifetime_ps": 0.85, "percent_of_heat_capacity_that_carries_half_the_heat": 3.0}, "heat_carriers_along_the_worst_direction": {"median_speed_km_per_s": 3.2, "median_lifetime_ps": 2.4, "percent_of_heat_capacity_that_carries_half_the_heat": 0.36}, "frequency_below_which_heat_is_carried_cm-1": {"50%": 137, "90%": 426}, "percent_of_heat_by_frequency_cm-1": {"0 to 50": 18, "50 to 100": 20, "100 to 150": 14, "150 to 200": 10, "200 to 250": 7, "250 to 300": 6, "300 to 350": 6, "350 to 400": 6, "400 to 450": 4, "450 to 500": 4, "over 500": 5}, "percent_of_heat_by_branch": {"1": 18, "2": 17, "3": 17, "4": 5, "5": 3, "6": 3, "7 to 24": 37}, "modes_that_carry_the_most_heat": [{"branch": 2, "at": "q = (0, 0, 1/7)", "equivalent_wavevectors": 2, "frequency_cm-1": 32, "speed_km_per_s": 5.3, "lifetime_ps": 40, "percent_of_heat": 2.9}, {"branch": 1, "at": "q = (0, 1/13, 0)", "equivalent_wavevectors": 2, "frequency_cm-1": 34, "speed_km_per_s": 5.3, "lifetime_ps": 36, "percent_of_heat": 2.8}, {"branch": 3, "at": "q = (0, 1/13, 1/7)", "equivalent_wavevectors": 4, "frequency_cm-1": 76, "speed_km_per_s": 8.4, "lifetime_ps": 6.8, "percent_of_heat": 2.2}, {"branch": 1, "at": "q = (1/15, 1/13, 0)", "equivalent_wavevectors": 4, "frequency_cm-1": 40, "speed_km_per_s": 4.7, "lifetime_ps": 17, "percent_of_heat": 1.8}, {"branch": 3, "at": "q = (1/15, 0, 0)", "equivalent_wavevectors": 2, "frequency_cm-1": 45, "speed_km_per_s": 7.0, "lifetime_ps": 11, "percent_of_heat": 1.5}, {"branch": 3, "at": "q = (0, 1/13, 0)", "equivalent_wavevectors": 2, "frequency_cm-1": 56, "speed_km_per_s": 8.5, "lifetime_ps": 6.6, "percent_of_heat": 1.3}, {"branch": 3, "at": "q = (0, 0, 1/7)", "equivalent_wavevectors": 2, "frequency_cm-1": 48, "speed_km_per_s": 7.8, "lifetime_ps": 8.1, "percent_of_heat": 1.3}, {"branch": 2, "at": "q = (1/15, 1/13, 0)", "equivalent_wavevectors": 4, "frequency_cm-1": 42, "speed_km_per_s": 4.4, "lifetime_ps": 13, "percent_of_heat": 1.2}], "heat_capacity_weighted_anharmonic_linewidth_percent_of_frequency": 4.3, "that_linewidth_without_four_phonon_scattering_percent": 2.7, "cubic_forces_at_classical_thermal_displacements_percent_of_harmonic": 20, "four_phonon_percent_of_heat_carrying_phonons_scattering": 22, "tunnelling_percent_of_conductivity": 13}, "ground_state": {"method": "r²SCAN", "program": "dft", "energy_above_hull_meV_per_atom": 68, "magnetic_order": "none"}, "notes_on_the_results": {"notes": ["The conductivity would be 33% higher without four-phonon scattering, and unchanged in the relaxation-time approximation.", "Our own correction for the longest sound waves, which phono3py's mesh samples poorly, gives 8% of the conductivity.", "Tunnelling isn't calculated again for the mean values without four-phonon scattering, with one isotope of each element and in grains, but is held at 0.58 W/(m K).", "By the fitted force constants, the lowest optical mode at Γ is 119 cm⁻¹, moving the atoms mostly along a, with 77% of its kinetic energy on Mg (45% on Mg2 and 33% on Mg1), 12% on O and 11% on S; and the lowest mode of the waves that double the cell, at q = (0, 0, 1/2), is 71 cm⁻¹, moving the atoms mostly along a, with 64% of its kinetic energy on Mg (53% on Mg2 and 11% on Mg1), 25% on O and 10% on S.", "At 600 K its phonons are strongly damped. Heat then also shifts their frequencies, which is left out, and can change the value by a third or more.", "A separate calculation of its harmonic spectrum, by frozen waves, found no imaginary mode at its own wavevectors."]}, "run_times": {"this_property": ["Drawing of randomly displaced supercells: 1 s on 4 vCPUs (Intel Xeon).", "r²SCAN single point, 144 runs: from 8 s (24 atoms, 12 k-points) to 23 s (40 atoms, 12 k-points) on 4 vCPUs (AMD EPYC), summing to 32 min.", "r²SCAN DFPT permittivity and Born charges with their ground state (8 atoms, 80 k-points, further k-points of its own for the field's response): 27 s on 4 vCPUs (AMD EPYC).", "phono3py and FourPhonon, phonon Boltzmann transport with three-phonon scattering and randomly sampled four-phonon processes, after a fit of force constants to given forces (8 atoms, 1,365 three-phonon q-points): 4.2 min on 16 vCPUs (AMD EPYC).", "Together these used 3.3 vCPU-hours."]}}